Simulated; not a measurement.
{"formula": "Zr3Si", "space_group": "P4_2/n", "property": "relaxed structure and formation energy", "method": {"name": "r²SCAN", "program": "dft", "known_error": "On alloys and other crystals with few anions or none in our tests, it missed measured formation enthalpies by 0.05 eV per atom and volumes by 1.5% on average."}, "notes": ["A learned potential took the relaxation's first steps, and DFT finished it. No distortion of lower symmetry was looked for, except any that an order of spins or orbitals brings, so the crystal may be unstable against one.", "The hull is built from a list of measured and predicted phases of these elements, in the same method. Most of those were relaxed by a learned potential and then loosely by DFT, which in a few left the potential's cell as it was.", "In our tests the cohesive energies of 22 transition metals missed by 0.4 eV per atom on average, and a compound carries its elements' errors in proportion.", "The states at the Fermi level are averaged over about 0.1 eV.", "A label such as Zr1 counts that element's sites, in the structure's order.", "The formation energy is relative to ω-Zr (lower in r²SCAN than its usual form) and diamond Si."], "structure": {"origin_choice": 2, "cell": {"a": 11.025, "c": 5.443}, "sites": [["Zr", "8g", 0.0338, 0.5706, 0.2404], ["Zr", "8g", 0.1121, 0.2224, 0.0275], ["Zr", "8g", 0.1417, 0.6678, 0.7179], ["Si", "8g", 0.0448, 0.2078, 0.5374]], "relaxed_in": "r²SCAN", "before_relaxation": {"source": "a calculated one from the Materials Project", "space_group": "P4_2/n", "origin_choice": 2, "cell": {"a": 11.025, "c": 5.444}, "sites": [["Zr", "8g", 0.0338, 0.5707, 0.2403], ["Zr", "8g", 0.1118, 0.2225, 0.0279], ["Zr", "8g", 0.1418, 0.6677, 0.7164], ["Si", "8g", 0.0448, 0.2077, 0.5378]]}}, "values": {"formation_energy_eV_per_atom": -0.596, "energy_above_hull_meV_per_atom": 24, "cohesive_energy_eV_per_atom": 6.03, "band_gap_eV": 0.0, "states_at_fermi_level_per_eV_per_atom": 1.02, "unenhanced_sommerfeld_coefficient_mJ_per_K2_per_mol_of_atoms": 2.4, "density_g_per_cm3": 6.06, "volume_Å3_per_atom": 20.68, "magnetic_order": "none", "dimensions_of_bonding": 3, "is_polar": false, "nearest_neighbours_Å": {"Zr–Si": 2.75}, "neighbours": {"Zr1": "3 Si (1 at 2.75, 1 at 2.86 and 1 at 2.90 Å) and 10 Zr at 3.05 to 3.50 Å", "Zr2": "4 Si at 2.77 to 2.88 Å and 10 Zr at 3.10 to 3.73 Å", "Zr3": "2 Si at 2.79 and 2.84 Å and 12 Zr at 3.00 to 3.50 Å", "Si": "9 Zr at 2.75 to 2.90 Å"}, "lowest_mixture_of_other_formulas": [{"formula": "Zr2Si", "space_group": "I4/mcm", "share_of_atoms": 0.75, "formation_energy_eV_per_atom": -0.827, "structure_is_from": "the Materials Project"}, {"formula": "Zr", "share_of_atoms": 0.25}], "energy_above_that_mixture_meV_per_atom": 24}, "measured": ["Measured: band gap 0 eV (Ti3P type, a metal, no gap).", "Measured: formation enthalpy -52 kcal/mol (single crystal, 298.15 K)."], "notes_on_the_results": {"notes": ["Learned potentials relaxed some other structures of this formula and put them higher, and DFT didn't calculate them. The nearest is in space group P6_3/mmc, and is estimated to lie about 235 meV per atom higher.", "The relaxed crystal is itself among the listed phases, one from the Materials Project, and the Materials Project or the COD lists a sample in its space group.", "No lower state came from starting with parallel or opposed spins."]}, "run_times": {"relaxation_and_ground_state": ["The learned potential PET-MAD, first guess at the structure, which DFT may not use (32 atoms): 18 s on 4 vCPUs (AMD EPYC).", "r²SCAN single point (32 atoms, 12 k-points, spin-polarised): 2.4 min on 4 vCPUs (Intel Xeon).", "r²SCAN single point, 24 runs: from 9 s (32 atoms, 72 k-points, light settings) to 6.6 min (32 atoms, 72 k-points, spin-polarised, light settings) on 16 vCPUs, summing to 50 min.", "r²SCAN relaxation (32 atoms, 72 k-points, 5 steps): 59 s on 16 vCPUs (AMD EPYC).", "r²SCAN single point with band energies (32 atoms, 72 k-points, bands at 71 k-points): 44 s on 16 vCPUs (AMD EPYC).", "Together these used 14 vCPU-hours."]}}